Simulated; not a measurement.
{"formula": "Ag5ClF4", "space_group": "I4/m", "property": "Bader charges", "method": {"name": "r²SCAN, with Bader's analysis of the density", "program": "our DFT code", "known_error": "In our tests on over 100 crystals, our DFT code's and VASP's mean charges of an element differed by 0.01 e in the median, and by about 0.3 e at most, in perchlorates, where our DFT code's match a calculation with all the electrons."}, "notes": ["A Bader charge is not an oxidation state: in a salt it's usually smaller, and in an alloy it also counts how the atoms share the space.", "Our own script averages the atoms' charges, and gives any maximum of the density on a bond between two like atoms of a non-metal or metalloid to those atoms.", "The remaining notes are on the crystal's structure and ground state.", "r²SCAN puts Cu's and Ag's filled d levels too high, so such a compound's gap is typically 1 to 2 eV too narrow, and can close."], "structure": {"cell": {"a": 7.919, "c": 5.074}, "sites": [["Ag", "2a", 0, 0, 0], ["Ag", "8h", 0.1745, 0.3914, 0], ["Cl", "2b", 0, 0, 0.5], ["F", "8h", 0.1102, 0.6991, 0]], "relaxed_in": "r²SCAN", "starting_structure": "a calculated one from the Alexandria database"}, "values": {"mean_charges_e": {"Ag": 0.72, "Cl": -0.56, "F": -0.76}, "mean_basin_volumes_Å3": {"Ag": 18.0, "Cl": 21.0, "F": 12.0}}, "ground_state": {"method": "r²SCAN", "program": "our DFT code", "energy_above_hull_meV_per_atom": 7, "magnetic_order": "none"}, "run_times": {"this_property": ["Our DFT code, r²SCAN single point with Bader charges (10 atoms, 256 k-points): 24 s on 4 vCPUs (Intel Xeon)."]}}